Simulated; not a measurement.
{"material": "Pm-3m PrB₆(111) on P-62m Pd₂Si(0001)", "family": "joints between two conductors", "design": {"substrate": "Pd2Si", "film": "PrB6", "fit": 1}, "method": "One abrupt interface between two stoichiometric slabs in vacuum, at 0 K, with the film strained to the substrate. Indices are on the axes of each space group's standard setting. Each crystal was relaxed beforehand in r²SCAN+rVV10 in VASP. The learned potential PET-MAD ranked its faces and endings, and with D3 chose the arrangement, and but for magnetic metals and some other magnets set the film's thinning and inner displacements and each slab's far face, which DFT holds as they are. r²SCAN+rVV10 in our DFT code (PAW, 480 eV, dipole correction) relaxed up to 6 Å on each side of the interface, and the same atoms of each slab alone, for up to three pairs of endings. The values are those of the pair with the highest work of separation less the cost of its two cuts, which is the potential's less what the bare slabs gain in DFT.", "check_against_measurements": {"summary": "The works were compared with published values for 30 pairs. The 6 pairs of solid elements, whose values rest on estimated surface energies, were 0.27 J/m² off (root mean square), but the 24 of a metal on a carbide, nitride or boride, mostly measured as liquid drops and then raised by 28% (the median by which the solid metals' calculated surface energies exceed their liquids' measured surface tensions), were 1.3 J/m² too high on average, and their differences hardly beat predicting none (1.15 against 1.26 J/m²). The work functions of 41 faces, nearly all of elements, were 0.31 eV off, and 0.11 eV too low on average. Works between other compounds, and the distance, are unchecked. About a fifth of the library was added after this comparison: most of its magnets, ordered alloys and semimetals, every crystal of over 24 atoms, and those with Pr, Nd or a noble gas.", "properties": {"work of separation": {"bar": "missed, with an error in a change of 1.18 J/m², against a bar of 0.45 and 1.44 for predicting no change", "least_change_taken_as_resolved": "1.45 J/m²"}, "contact potential": {"bar": "missed, with an error in a change of 0.41 eV, against a bar of 0.30 and 0.82 for predicting no change", "least_change_taken_as_resolved": "0.45 eV"}}}, "warnings": ["The 4f electrons of Pr are held in the core, as for a trivalent atom, by pslibrary's PAW files with an added f projector that was set by agreement with VASP.", "Nothing tests whether the two crystals would react, or whether this interface could be grown. Other faces, endings or oxygen contents can give very different values."], "substrate": {"formula": "Pd2Si", "space_group": "P-62m", "lattice_lengths_A": [6.466, 6.466, 3.492], "face": "(0001)", "cells_in_the_ending": 1, "outer_planes_before_relaxing": "Pd₃Si₂, Pd₃Si at 1.7 Å", "bare_work_function_eV": 4.53}, "film": {"formula": "PrB6", "space_group": "Pm-3m", "lattice_lengths_A": [4.135, 4.135, 4.135], "face": "(111)", "cells_in_the_ending": 1, "outer_planes_before_relaxing": "B₃, Pr at 0.5 Å, B₃ at 1.0 Å, B₃ at 2.4 Å", "note": "The lattice lengths are the unstrained crystal's, and the bare levels the strained film's.", "bare_work_function_eV": 4.23}, "fit": "4 cells of PrB₆(111) on 3 of Pd₂Si(0001), with [1-10] along [1-100], in 108.6 Å² and 248 atoms; the film is strained by −4.2% and −4.2% in the plane and +3.8% along its normal", "values": {"work_of_separation_J_per_m2": 2.16, "shortest_distance_across_A": 2.17, "contact_potential_eV": -0.3}, "standard_errors": {}, "definitions": {"work_of_separation_J_per_m2": "The energy to part the interface into two relaxed slabs, with the film still strained.", "shortest_distance_across_A": "The shortest distance between an atom of the substrate and one of the film.", "contact_potential_eV": "The film's work function less the substrate's, on the bare faces that join."}, "search": ["the learned potential PET-MAD, with D3's dispersion, relaxed 32 placings of 2 pairs of endings, and has a work of separation of 2.29 J/m² for this one", "Pd₂Si ends, before relaxing and in one cell of its face, in Pd₃Si₂, Pd₃Si at 1.7 Å", "PrB₆ ends, before relaxing and in one cell of its face, in B₃, Pr at 0.5 Å, B₃ at 1.0 Å, B₃ at 2.4 Å", "the potential has no spin, and was given La in place of Pr"], "other_endings": ["in the same DFT with Pd₂Si ending in Pd₃Si, Pd₃Si₂ at 1.7 Å, which ranks 0.07 J/m² behind: contact potential −0.45 eV and work of separation 2.10 J/m² (its joined cell's furthest atom, of Pd, moved 0.29 Å)"], "bonding": "shortest distance across 2.17 Å (B–Si, the film's atom first); contacts within 1.17 times their covalent radii and 0.7 Å of both atoms' shortest: B–Si 5.5 per nm² at 2.17–2.19 Å, B–Pd 13.8 per nm² at 2.19–2.56 Å, Pr–Pd 2.8 per nm² at 2.98 Å", "structure": {"cell_A": [[0.0, 11.199, 0.0], [-9.698, -5.599, 0.0], [0.0, 0.0, 38.4]], "symbols": "Pd Pd Pd Si Pd Pd Pd Si Si Pd Pd Pd Si Pd Pd Pd Si Si Pd Pd Pd Si Pd Pd Pd Si Si Pd Pd Pd Si Pd Pd Pd Si Si Pd Pd Pd Si Pd Pd Pd Si Si Pd Pd Pd Si Pd Pd Pd Si Si Pd Pd Pd Si Pd Pd Pd Si Si Pd Pd Pd Si Pd Pd Pd Si Si Pd Pd Pd Si Pd Pd Pd Si Si Pd Pd Pd Si Pd Pd Pd Si Si Pd Pd Pd Si Pd Pd Pd Si Si Pd Pd Pd Si Pd Pd Pd Si Si B B B Pr B B B B B B Pr B B B B B B Pr B B B B B B Pr B B B B B B Pr B B B B B B Pr B B B B B B Pr B B B B B B Pr B B B B B B Pr B B B B B B Pr B B B B B B Pr B B B B B B Pr B B B B B B Pr B B B B B B Pr B B B B B B Pr B B B B B B Pr B B B B B B Pr B B B B B B Pr B B B B B B Pr B B B B B B Pr B B B", "substrate_atoms": 108, "positions_from_the_learned_potential_A": [[-7.7, 2.13, 6.86], [-4.0, 0.0, 6.86], [-4.46, 3.47, 6.86], [-6.47, 0.0, 6.74], [-2.37, 4.1, 8.51], [-1.73, 0.0, 8.51], [-5.6, 1.5, 8.51], [-6.47, 3.73, 8.32], [-3.23, 1.87, 8.32], [-7.75, 2.21, 10.24], [-3.91, 0.0, 10.24], [-4.51, 3.39, 10.24], [-6.47, -0.0, 10.23], [-2.38, 4.12, 11.95], [-1.71, -0.0, 11.95], [-5.61, 1.48, 11.95], [-6.47, 3.73, 11.95], [-3.23, 1.87, 11.95], [-7.74, 2.2, 13.7], [-3.92, -0.0, 13.7], [-4.5, 3.4, 13.7], [-6.47, 0.0, 13.7], [-2.37, 4.11, 15.42], [-1.71, -0.0, 15.42], [-5.61, 1.48, 15.46], [-6.47, 3.73, 15.39], [-3.24, 1.86, 15.39], [-7.76, 2.25, 17.19], [-3.87, 0.0, 17.19], [-4.51, 3.39, 17.16], [-6.46, -0.0, 17.19], [-2.4, 4.17, 18.88], [-1.64, -0.0, 18.95], [-5.61, 1.48, 18.9], [-6.45, 3.79, 18.79], [-3.19, 1.91, 18.79], [-1.23, 2.13, 6.86], [-7.24, 5.6, 6.86], [-7.7, -2.13, 6.86], [-0.0, 0.0, 6.74], [-5.6, -1.5, 8.51], [-4.96, 5.6, 8.51], [-8.83, -4.1, 8.51], [-9.7, -1.86, 8.32], [-6.47, -3.73, 8.32], [-1.28, 2.21, 10.24], [-7.14, 5.6, 10.24], [-7.74, -2.21, 10.24], [-9.7, 5.6, 10.23], [-5.61, -1.48, 11.95], [-4.95, 5.6, 11.95], [-8.84, -4.12, 11.95], [-0.0, 3.73, 11.95], [-6.47, -3.73, 11.95], [-1.27, 2.2, 13.7], [-7.15, 5.6, 13.7], [-7.74, -2.2, 13.7], [0.0, 0.0, 13.7], [-5.61, -1.48, 15.46], [-4.95, 5.6, 15.42], [-8.84, -4.12, 15.42], [-9.69, -1.87, 15.39], [-6.47, -3.73, 15.39], [-1.27, 2.2, 17.15], [-7.16, 5.6, 17.15], [-7.76, -2.25, 17.19], [-9.7, 5.6, 17.16], [-5.61, -1.48, 18.9], [-4.88, 5.6, 18.89], [-8.88, -4.18, 18.95], [-0.06, 3.71, 18.78], [-6.46, 7.4, 18.78], [-4.46, 7.73, 6.86], [-0.77, 5.6, 6.86], [-1.23, 9.07, 6.86], [-3.23, 5.6, 6.74], [-8.83, 4.1, 8.51], [-8.19, 0.0, 8.51], [-2.37, 7.1, 8.51], [-3.23, -1.86, 8.32], [-0.0, 7.47, 8.32], [-4.51, 7.81, 10.24], [-0.68, 5.6, 10.24], [-1.28, 8.99, 10.24], [-3.23, 5.6, 10.23], [-8.84, 4.12, 11.95], [-8.18, 0.0, 11.95], [-2.38, 7.08, 11.95], [-3.23, 9.33, 11.95], [-0.0, 7.47, 11.95], [-4.5, 7.8, 13.7], [-0.69, 5.6, 13.7], [-1.27, 9.0, 13.7], [-3.23, 5.6, 13.7], [-8.84, 4.12, 15.41], [-8.17, -0.0, 15.46], [-2.37, 7.09, 15.42], [-3.23, -1.86, 15.39], [-9.69, 1.87, 15.39], [-4.51, 7.81, 17.16], [-0.68, 5.6, 17.16], [-1.26, 9.0, 17.14], [-3.23, 5.6, 17.13], [-8.88, 4.18, 18.95], [-8.17, -0.0, 18.89], [-2.4, 7.03, 18.89], [-3.19, 9.29, 18.78], [-0.05, 7.48, 18.78], [-8.53, 3.61, 31.66], [-8.53, -3.58, 31.66], [-2.31, 0.01, 31.66], [-1.61, 2.82, 31.22], [-9.2, 4.78, 30.8], [-9.21, -4.74, 30.8], [-0.96, 0.02, 30.8], [-0.49, 0.87, 29.33], [-0.48, 10.36, 29.33], [-8.71, 5.62, 29.33], [-3.22, 0.02, 28.83], [-1.12, 1.96, 28.28], [-1.11, 3.67, 28.28], [-2.6, 2.82, 28.28], [-2.1, 3.67, 26.84], [-2.11, 1.96, 26.84], [-0.62, 2.81, 26.84], [-9.69, -5.58, 26.3], [-2.73, 4.76, 25.79], [-2.74, 0.87, 25.78], [-9.06, -2.79, 25.78], [-8.57, 3.67, 24.35], [-8.57, -3.64, 24.35], [-2.24, 0.02, 24.35], [-1.6, 2.81, 23.7], [-9.2, 4.75, 23.29], [-9.2, -4.73, 23.29], [-0.99, 0.01, 23.29], [-0.49, 0.87, 21.84], [-0.49, 10.35, 21.84], [-8.7, 5.61, 21.84], [-3.31, 0.01, 21.4], [-1.06, 1.87, 20.66], [-1.09, 3.63, 20.66], [-2.59, 2.77, 20.66], [-8.53, -1.99, 31.66], [-8.53, 2.02, 31.66], [-2.31, 5.61, 31.66], [-1.61, 8.42, 31.22], [-9.2, -0.82, 30.8], [-9.21, 0.86, 30.8], [-0.96, 5.61, 30.8], [-0.49, 6.47, 29.33], [-0.48, 4.76, 29.33], [-8.71, 0.02, 29.33], [-3.22, 5.62, 28.83], [-1.12, 7.56, 28.28], [-1.11, 9.27, 28.28], [-2.6, 8.42, 28.28], [-2.1, 9.27, 26.84], [-2.11, 7.56, 26.84], [-0.62, 8.41, 26.84], [-9.69, 0.01, 26.3], [-2.73, -0.84, 25.78], [-2.73, 6.47, 25.79], [-9.06, 2.81, 25.78], [-8.58, -1.92, 24.34], [-8.57, 1.95, 24.34], [-2.24, 5.62, 24.36], [-1.6, 8.41, 23.68], [-9.24, -0.85, 23.29], [-9.24, 0.87, 23.29], [-1.01, 5.61, 23.28], [-0.53, 6.49, 21.82], [-0.53, 4.73, 21.82], [-8.75, 0.01, 21.85], [-3.23, 5.61, 21.47], [-1.09, 7.58, 20.66], [-1.07, 9.35, 20.66], [-2.58, 8.45, 20.66], [-3.68, 6.41, 31.66], [-3.69, -0.78, 31.66], [-7.16, -2.79, 31.66], [-6.46, 0.02, 31.22], [-4.36, 7.58, 30.8], [-4.36, -1.94, 30.8], [-5.81, -2.78, 30.8], [-5.33, -1.93, 29.33], [-5.33, 7.56, 29.33], [-3.86, 8.42, 29.33], [-8.07, -2.78, 28.83], [-5.96, -0.84, 28.28], [-5.96, 0.87, 28.28], [-7.45, 0.02, 28.28], [-6.95, 0.87, 26.84], [-6.96, -0.84, 26.84], [-5.47, 0.01, 26.84], [-4.84, -2.78, 26.3], [-7.58, 1.95, 25.77], [-7.58, -1.92, 25.77], [-4.22, 0.01, 25.77], [-3.72, 6.47, 24.36], [-3.72, -0.85, 24.34], [-7.08, -2.78, 24.34], [-6.45, 0.01, 23.69], [-4.33, 7.53, 23.28], [-4.33, -1.96, 23.29], [-5.81, -2.82, 23.29], [-5.31, -1.97, 21.84], [-5.33, 7.51, 21.82], [-3.82, 8.39, 21.82], [-8.03, -2.71, 21.4], [-5.98, -0.81, 20.92], [-5.98, 0.84, 20.93], [-7.41, 0.01, 20.92], [-3.68, 0.81, 31.66], [-3.69, 4.82, 31.66], [-7.16, 2.81, 31.66], [-6.46, 5.62, 31.22], [-4.36, 1.98, 30.8], [-4.36, 3.65, 30.8], [-5.81, 2.81, 30.8], [-5.33, 3.67, 29.33], [-5.33, 1.96, 29.33], [-3.86, 2.82, 29.33], [-8.07, 2.82, 28.83], [-5.96, 4.76, 28.28], [-5.96, 6.47, 28.28], [-7.45, 5.62, 28.28], [-6.95, 6.47, 26.84], [-6.96, 4.76, 26.84], [-5.47, 5.61, 26.84], [-4.84, 2.81, 26.3], [-7.58, -3.64, 25.78], [-7.58, 3.67, 25.78], [-4.22, 5.61, 25.79], [-3.73, 0.88, 24.34], [-3.72, 4.76, 24.36], [-7.08, 2.82, 24.34], [-6.46, 5.61, 23.68], [-4.33, 1.99, 23.29], [-4.33, 3.69, 23.28], [-5.82, 2.85, 23.29], [-5.33, 3.71, 21.82], [-5.32, 1.99, 21.86], [-3.82, 2.83, 21.82], [-8.03, 2.73, 21.4], [-6.01, 4.74, 20.66], [-6.01, 6.47, 20.66], [-7.55, 5.61, 20.66]], "relaxed_positions_A": [[-7.7, 2.13, 6.86], [-4.0, 0.0, 6.86], [-4.46, 3.47, 6.86], [-6.47, 0.0, 6.74], [-2.37, 4.1, 8.51], [-1.73, 0.0, 8.51], [-5.6, 1.5, 8.51], [-6.47, 3.73, 8.32], [-3.23, 1.87, 8.32], [-7.75, 2.21, 10.24], [-3.91, 0.0, 10.24], [-4.51, 3.39, 10.24], [-6.47, 0.0, 10.23], [-2.38, 4.12, 11.95], [-1.71, 0.0, 11.95], [-5.61, 1.48, 11.95], [-6.47, 3.73, 11.95], [-3.23, 1.87, 11.95], [-7.74, 2.2, 13.7], [-3.92, 0.0, 13.7], [-4.5, 3.4, 13.7], [-6.47, 0.0, 13.7], [-2.37, 4.11, 15.42], [-1.71, -0.0, 15.41], [-5.62, 1.47, 15.48], [-6.47, 3.73, 15.37], [-3.23, 1.86, 15.37], [-7.75, 2.25, 17.23], [-3.88, 0.01, 17.23], [-4.5, 3.4, 17.18], [-6.46, 0.0, 17.23], [-2.41, 4.18, 18.91], [-1.64, 0.01, 18.98], [-5.6, 1.5, 18.92], [-6.46, 3.81, 18.76], [-3.17, 1.9, 18.76], [-1.23, 2.13, 6.86], [-7.24, 5.6, 6.86], [-7.7, -2.13, 6.86], [-0.0, 0.0, 6.74], [-5.6, -1.5, 8.51], [-4.96, 5.6, 8.51], [-8.83, -4.1, 8.51], [-9.7, -1.86, 8.32], [-6.47, -3.73, 8.32], [-1.28, 2.21, 10.24], [-7.14, 5.6, 10.24], [-7.74, -2.21, 10.24], [-9.7, 5.6, 10.23], [-5.61, -1.48, 11.95], [-4.95, 5.6, 11.95], [-8.84, -4.12, 11.95], [0.0, 3.73, 11.95], [-6.47, -3.73, 11.95], [-1.27, 2.2, 13.7], [-7.15, 5.6, 13.7], [-7.74, -2.2, 13.7], [0.0, 0.0, 13.7], [-5.62, -1.47, 15.48], [-4.95, 5.6, 15.42], [-8.84, -4.12, 15.41], [-9.69, -1.87, 15.37], [-6.47, -3.73, 15.37], [-1.26, 2.18, 17.14], [-7.18, 5.6, 17.14], [-7.76, -2.24, 17.22], [-9.7, 5.6, 17.16], [-5.59, -1.51, 18.91], [-4.87, 5.61, 18.91], [-8.88, -4.18, 18.98], [-0.06, 3.69, 18.75], [-6.47, 7.39, 18.75], [-4.46, 7.73, 6.86], [-0.77, 5.6, 6.86], [-1.23, 9.07, 6.86], [-3.23, 5.6, 6.74], [-8.83, 4.1, 8.51], [-8.19, 0.0, 8.51], [-2.37, 7.1, 8.51], [-3.23, -1.86, 8.32], [-0.0, 7.47, 8.32], [-4.51, 7.81, 10.24], [-0.68, 5.6, 10.24], [-1.28, 8.99, 10.24], [-3.23, 5.6, 10.23], [-8.84, 4.12, 11.95], [-8.18, 0.0, 11.95], [-2.38, 7.08, 11.95], [-3.23, 9.33, 11.95], [0.0, 7.47, 11.95], [-4.5, 7.8, 13.7], [-0.69, 5.6, 13.7], [-1.27, 9.0, 13.7], [-3.23, 5.6, 13.7], [-8.84, 4.12, 15.41], [-8.16, -0.0, 15.48], [-2.38, 7.08, 15.41], [-3.24, -1.86, 15.36], [-9.69, 1.87, 15.36], [-4.48, 7.8, 17.17], [-0.7, 5.61, 17.17], [-1.26, 9.01, 17.14], [-3.23, 5.6, 17.14], [-8.87, 4.18, 18.98], [-8.21, -0.0, 18.91], [-2.41, 7.03, 18.91], [-3.16, 9.31, 18.75], [-0.05, 7.52, 18.75], [-8.53, 3.61, 31.72], [-8.54, -3.58, 31.73], [-2.31, 0.01, 31.73], [-1.61, 2.81, 31.28], [-9.21, 4.77, 30.86], [-9.21, -4.75, 30.87], [-0.96, 0.01, 30.87], [-0.49, 0.86, 29.4], [-0.48, 10.36, 29.39], [-8.71, 5.61, 29.39], [-3.22, 0.01, 28.9], [-1.12, 1.95, 28.35], [-1.11, 3.67, 28.35], [-2.6, 2.81, 28.35], [-2.1, 3.67, 26.91], [-2.11, 1.95, 26.91], [-0.62, 2.8, 26.91], [-9.69, -5.59, 26.37], [-2.73, 4.75, 25.84], [-2.73, 0.87, 25.84], [-9.07, -2.79, 25.84], [-8.58, 3.67, 24.4], [-8.57, -3.65, 24.4], [-2.23, 0.01, 24.4], [-1.61, 2.81, 23.71], [-9.2, 4.75, 23.33], [-9.2, -4.73, 23.33], [-0.99, 0.01, 23.33], [-0.49, 0.88, 21.88], [-0.49, 10.34, 21.88], [-8.69, 5.61, 21.88], [-3.38, 0.01, 21.4], [-1.06, 1.85, 20.66], [-1.1, 3.64, 20.67], [-2.59, 2.78, 20.67], [-8.53, -1.99, 31.72], [-8.54, 2.02, 31.73], [-2.31, 5.61, 31.73], [-1.61, 8.41, 31.28], [-9.21, -0.83, 30.86], [-9.21, 0.85, 30.87], [-0.96, 5.61, 30.87], [-0.49, 6.46, 29.4], [-0.48, 4.76, 29.39], [-8.71, 0.01, 29.39], [-3.22, 5.61, 28.9], [-1.12, 7.55, 28.35], [-1.11, 9.27, 28.35], [-2.6, 8.41, 28.35], [-2.1, 9.27, 26.91], [-2.11, 7.55, 26.91], [-0.62, 8.4, 26.91], [-9.69, 0.01, 26.37], [-2.73, -0.85, 25.83], [-2.73, 6.47, 25.85], [-9.07, 2.81, 25.83], [-8.58, -1.92, 24.4], [-8.58, 1.94, 24.4], [-2.23, 5.61, 24.41], [-1.61, 8.41, 23.71], [-9.24, -0.86, 23.32], [-9.23, 0.87, 23.32], [-1.02, 5.61, 23.32], [-0.53, 6.49, 21.85], [-0.54, 4.73, 21.85], [-8.74, 0.01, 21.89], [-3.23, 5.6, 21.51], [-1.09, 7.58, 20.67], [-1.06, 9.36, 20.67], [-2.59, 8.44, 20.67], [-3.68, 6.4, 31.72], [-3.69, -0.78, 31.73], [-7.16, -2.79, 31.73], [-6.46, 0.01, 31.28], [-4.36, 7.57, 30.86], [-4.36, -1.95, 30.87], [-5.81, -2.79, 30.87], [-5.34, -1.94, 29.4], [-5.33, 7.56, 29.39], [-3.86, 8.41, 29.39], [-8.07, -2.79, 28.9], [-5.97, -0.85, 28.35], [-5.96, 0.87, 28.35], [-7.45, 0.01, 28.35], [-6.95, 0.87, 26.91], [-6.96, -0.85, 26.91], [-5.47, 0.0, 26.91], [-4.84, -2.79, 26.37], [-7.57, 1.94, 25.83], [-7.58, -1.92, 25.83], [-4.23, 0.01, 25.83], [-3.72, 6.47, 24.42], [-3.73, -0.86, 24.4], [-7.07, -2.79, 24.39], [-6.46, 0.01, 23.73], [-4.33, 7.53, 23.32], [-4.33, -1.96, 23.32], [-5.82, -2.82, 23.32], [-5.32, -1.96, 21.89], [-5.34, 7.5, 21.85], [-3.81, 8.38, 21.85], [-8.01, -2.67, 21.4], [-5.98, -0.81, 20.94], [-5.98, 0.84, 20.96], [-7.41, 0.01, 20.94], [-3.68, 0.81, 31.72], [-3.69, 4.82, 31.73], [-7.16, 2.81, 31.73], [-6.46, 5.61, 31.28], [-4.36, 1.97, 30.86], [-4.36, 3.65, 30.87], [-5.81, 2.81, 30.87], [-5.34, 3.66, 29.4], [-5.33, 1.96, 29.39], [-3.86, 2.81, 29.39], [-8.07, 2.81, 28.9], [-5.97, 4.75, 28.35], [-5.96, 6.47, 28.35], [-7.45, 5.61, 28.35], [-6.95, 6.47, 26.91], [-6.96, 4.75, 26.91], [-5.47, 5.6, 26.91], [-4.84, 2.81, 26.37], [-7.58, -3.65, 25.83], [-7.58, 3.67, 25.84], [-4.22, 5.61, 25.85], [-3.73, 0.88, 24.4], [-3.72, 4.75, 24.42], [-7.08, 2.82, 24.4], [-6.46, 5.61, 23.71], [-4.32, 1.98, 23.33], [-4.33, 3.7, 23.33], [-5.82, 2.85, 23.33], [-5.33, 3.72, 21.85], [-5.32, 1.98, 21.91], [-3.81, 2.84, 21.85], [-8.0, 2.68, 21.4], [-6.0, 4.74, 20.67], [-6.0, 6.47, 20.67], [-7.56, 5.6, 20.66]], "largest_force_eV_per_A": 0.035}, "run_times": ["structure search with the learned potential PET-MAD and D3 (248 atoms): 1,035 s on 16 vCPUs (AMD EPYC).", "r²SCAN+rVV10 relaxation of a slab in our DFT code, 5 runs (108 to 248 atoms): 82 to 613 s each on 16 vCPUs (AMD EPYC, Intel Xeon).", "r²SCAN+rVV10 single point of a slab in our DFT code, 2 runs (248 atoms): 325 to 327 s each on 60 vCPUs (AMD EPYC).", "r²SCAN+rVV10 single point of a slab in our DFT code, 3 runs (108 to 140 atoms): 107 to 214 s each on 16 vCPUs (AMD EPYC, Intel Xeon)."]}